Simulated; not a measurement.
{"series": "Responses to fields and strains: Fluorite oxides with 1 Si on cation sites and 1 Ti on cation sites, in a cell of 32 formula units, stress-free", "what_changes": "the host", "about": "These values are gathered from the members' own records, and the series may have further members that aren't given here. A pair of members is compared in the methods that have both. The methods disagree on it if two put it in opposite orders, each by more than any stated margin, and it's otherwise too close to tell if one is within that margin. Signs are counted likewise. A percentage is null where the mean size is within the margin. Agreement between methods doesn't show that they're right.", "quantities": [{"quantity": "the polar phase's mean static permittivity", "methods_and_checks": ["DFT, for one domain at 0 K, from structures that the learned potential PET-MAD proposed. Each functional has its own relaxations. Against measurements, the static permittivity of stress-free cells in r²SCAN+rVV10 had errors of −31 to +145% (8 values) in HfO2 and its alloys and −11 to +27% (6 values) in ZrO2 and its alloys."], "members": [{"member": "HfO2", "r²SCAN+rVV10": 23.7, "r²SCAN": 24.2, "PBEsol": 25.9, "LDA": 24.3, "HSE06": 23.4}, {"member": "ZrO2", "note": "In every method the polar cell lies 32 to 40% of the way from the pure phase to the tetragonal phase, so its piezoelectric constants can be far from an undistorted one's. The polar phase's ions don't respond linearly to fields of ±1 MV/cm in r²SCAN+rVV10, so its linear values may hold only for much smaller ones.", "r²SCAN+rVV10": 43.2, "r²SCAN": 39.9, "PBEsol": 36.8, "LDA": 42.7, "HSE06": 35.0}], "agreement": {"margin": 0.4, "all methods": {"on_each_member's_sign": {"agree": 2, "disagree": 0}, "on_each_pair's_order": {"agree": 1, "disagree": 0}}, "r²SCAN against r²SCAN+rVV10": {"on_each_member's_sign": {"agree": 2, "disagree": 0}, "on_each_pair's_order": {"agree": 1, "disagree": 0}, "mean_difference": -1.4, "mean_absolute_difference_as_percent_of_the_mean_size": 5.7, "mean_absolute_difference_in_changes_between_members_as_percent_of_their_mean_size": 19.5}, "PBEsol against r²SCAN+rVV10": {"on_each_member's_sign": {"agree": 2, "disagree": 0}, "on_each_pair's_order": {"agree": 1, "disagree": 0}, "mean_difference": -2.1, "mean_absolute_difference_as_percent_of_the_mean_size": 12.9, "mean_absolute_difference_in_changes_between_members_as_percent_of_their_mean_size": 44.1}, "LDA against r²SCAN+rVV10": {"on_each_member's_sign": {"agree": 2, "disagree": 0}, "on_each_pair's_order": {"agree": 1, "disagree": 0}, "mean_difference": 0.05, "mean_absolute_difference_as_percent_of_the_mean_size": 1.6, "mean_absolute_difference_in_changes_between_members_as_percent_of_their_mean_size": 5.6}, "HSE06 against r²SCAN+rVV10": {"on_each_member's_sign": {"agree": 2, "disagree": 0}, "on_each_pair's_order": {"agree": 1, "disagree": 0}, "mean_difference": -4.25, "mean_absolute_difference_as_percent_of_the_mean_size": 12.7, "mean_absolute_difference_in_changes_between_members_as_percent_of_their_mean_size": 40.5}}}, {"quantity": "the polar phase's e33, in C/m²", "methods_and_checks": ["DFT, for one domain at 0 K, from structures that the learned potential PET-MAD proposed. Each functional has its own relaxations. Signs are for an axis along the polarisation, as counted from the fluorite structure. This quantity wasn't checked against measurements in HfO2 or ZrO2."], "members": [{"member": "HfO2", "r²SCAN+rVV10": -1.79, "r²SCAN": -1.76, "PBEsol": -1.68, "LDA": -1.64, "HSE06": -1.82}, {"member": "ZrO2", "note": "In every method the polar cell lies 32 to 40% of the way from the pure phase to the tetragonal phase, so its piezoelectric constants can be far from an undistorted one's. The polar phase's ions don't respond linearly to fields of ±1 MV/cm in r²SCAN+rVV10, so its linear values may hold only for much smaller ones.", "r²SCAN+rVV10": -2.39, "r²SCAN": -1.82, "PBEsol": -2.16, "LDA": -3.49, "HSE06": -1.67}], "agreement": {"margin": 0.015, "all methods": {"on_each_member's_sign": {"agree": 2, "disagree": 0}, "on_each_pair's_order": {"agree": 0, "disagree": 1}}, "r²SCAN against r²SCAN+rVV10": {"on_each_member's_sign": {"agree": 2, "disagree": 0}, "on_each_pair's_order": {"agree": 1, "disagree": 0}, "mean_difference": 0.3, "mean_absolute_difference_as_percent_of_the_mean_size": 14.4, "mean_absolute_difference_in_changes_between_members_as_percent_of_their_mean_size": 90.0}, "PBEsol against r²SCAN+rVV10": {"on_each_member's_sign": {"agree": 2, "disagree": 0}, "on_each_pair's_order": {"agree": 1, "disagree": 0}, "mean_difference": 0.17, "mean_absolute_difference_as_percent_of_the_mean_size": 8.1, "mean_absolute_difference_in_changes_between_members_as_percent_of_their_mean_size": 20.0}, "LDA against r²SCAN+rVV10": {"on_each_member's_sign": {"agree": 2, "disagree": 0}, "on_each_pair's_order": {"agree": 1, "disagree": 0}, "mean_difference": -0.475, "mean_absolute_difference_as_percent_of_the_mean_size": 29.9, "mean_absolute_difference_in_changes_between_members_as_percent_of_their_mean_size": 208.3}, "HSE06 against r²SCAN+rVV10": {"on_each_member's_sign": {"agree": 2, "disagree": 0}, "on_each_pair's_order": {"agree": 0, "disagree": 1}, "mean_difference": 0.345, "mean_absolute_difference_as_percent_of_the_mean_size": 17.9, "mean_absolute_difference_in_changes_between_members_as_percent_of_their_mean_size": 125.0}}}, {"quantity": "the polar phase's d33 with its plane clamped, in pm/V", "methods_and_checks": ["DFT, for one domain at 0 K, from structures that the learned potential PET-MAD proposed. Each functional has its own relaxations. Signs are for an axis along the polarisation, as counted from the fluorite structure. This quantity wasn't checked against measurements in HfO2 or ZrO2."], "members": [{"member": "HfO2", "r²SCAN+rVV10": -4.67, "r²SCAN": -4.61, "PBEsol": -4.53, "LDA": -4.11, "HSE06": -4.75}, {"member": "ZrO2", "note": "In every method the polar cell lies 32 to 40% of the way from the pure phase to the tetragonal phase, so its piezoelectric constants can be far from an undistorted one's. The polar phase's ions don't respond linearly to fields of ±1 MV/cm in r²SCAN+rVV10, so its linear values may hold only for much smaller ones.", "r²SCAN+rVV10": -5.95, "r²SCAN": -4.59, "PBEsol": -5.62, "LDA": -8.86, "HSE06": -4.17}], "agreement": {"margin": 0.05, "all methods": {"on_each_member's_sign": {"agree": 2, "disagree": 0}, "on_each_pair's_order": {"agree": 0, "disagree": 1}}, "r²SCAN against r²SCAN+rVV10": {"on_each_member's_sign": {"agree": 2, "disagree": 0}, "on_each_pair's_order": {"agree": 0, "disagree": 0, "too_close_to_tell": 1}, "mean_difference": 0.71, "mean_absolute_difference_as_percent_of_the_mean_size": 13.4, "mean_absolute_difference_in_changes_between_members_as_percent_of_their_mean_size": 101.6}, "PBEsol against r²SCAN+rVV10": {"on_each_member's_sign": {"agree": 2, "disagree": 0}, "on_each_pair's_order": {"agree": 1, "disagree": 0}, "mean_difference": 0.235, "mean_absolute_difference_as_percent_of_the_mean_size": 4.4, "mean_absolute_difference_in_changes_between_members_as_percent_of_their_mean_size": 14.8}, "LDA against r²SCAN+rVV10": {"on_each_member's_sign": {"agree": 2, "disagree": 0}, "on_each_pair's_order": {"agree": 1, "disagree": 0}, "mean_difference": -1.17, "mean_absolute_difference_as_percent_of_the_mean_size": 32.7, "mean_absolute_difference_in_changes_between_members_as_percent_of_their_mean_size": 271.1}, "HSE06 against r²SCAN+rVV10": {"on_each_member's_sign": {"agree": 2, "disagree": 0}, "on_each_pair's_order": {"agree": 0, "disagree": 1}, "mean_difference": 0.85, "mean_absolute_difference_as_percent_of_the_mean_size": 17.5, "mean_absolute_difference_in_changes_between_members_as_percent_of_their_mean_size": 145.3}}}, {"quantity": "the tetragonal phase's mean static permittivity", "methods_and_checks": ["DFT, for one domain at 0 K, from structures that the learned potential PET-MAD proposed. Each functional has its own relaxations. Against measurements, the static permittivity of stress-free cells in r²SCAN+rVV10 had errors of −31 to +145% (8 values) in HfO2 and its alloys and −11 to +27% (6 values) in ZrO2 and its alloys."], "members": [{"member": "HfO2", "note": "In every method the tetragonal cell has distorted with the cell's own period, and only 50 to 60% of the Hf and Zr that could have eight bonds keep them. That can halve its permittivity.", "r²SCAN+rVV10": 35.5, "r²SCAN": 37.3, "PBEsol": 37.2, "LDA": 34.8, "HSE06": 34.6}, {"member": "ZrO2", "r²SCAN+rVV10": 44.4, "r²SCAN": 49.4, "PBEsol": 48.0, "LDA": 38.0, "HSE06": 47.9}], "agreement": {"margin": 0.4, "all methods": {"on_each_member's_sign": {"agree": 2, "disagree": 0}, "on_each_pair's_order": {"agree": 1, "disagree": 0}}, "r²SCAN against r²SCAN+rVV10": {"on_each_member's_sign": {"agree": 2, "disagree": 0}, "on_each_pair's_order": {"agree": 1, "disagree": 0}, "mean_difference": 3.4, "mean_absolute_difference_as_percent_of_the_mean_size": 8.5, "mean_absolute_difference_in_changes_between_members_as_percent_of_their_mean_size": 36.0}, "PBEsol against r²SCAN+rVV10": {"on_each_member's_sign": {"agree": 2, "disagree": 0}, "on_each_pair's_order": {"agree": 1, "disagree": 0}, "mean_difference": 2.65, "mean_absolute_difference_as_percent_of_the_mean_size": 6.6, "mean_absolute_difference_in_changes_between_members_as_percent_of_their_mean_size": 21.3}, "LDA against r²SCAN+rVV10": {"on_each_member's_sign": {"agree": 2, "disagree": 0}, "on_each_pair's_order": {"agree": 1, "disagree": 0}, "mean_difference": -3.55, "mean_absolute_difference_as_percent_of_the_mean_size": 8.9, "mean_absolute_difference_in_changes_between_members_as_percent_of_their_mean_size": 64.0}, "HSE06 against r²SCAN+rVV10": {"on_each_member's_sign": {"agree": 2, "disagree": 0}, "on_each_pair's_order": {"agree": 1, "disagree": 0}, "mean_difference": 1.3, "mean_absolute_difference_as_percent_of_the_mean_size": 5.5, "mean_absolute_difference_in_changes_between_members_as_percent_of_their_mean_size": 49.4}}}, {"quantity": "the monoclinic phase's mean static permittivity", "methods_and_checks": ["DFT, for one domain at 0 K, from structures that the learned potential PET-MAD proposed. Each functional has its own relaxations. Against measurements, the static permittivity of stress-free cells in r²SCAN+rVV10 had errors of −31 to +145% (8 values) in HfO2 and its alloys and −11 to +27% (6 values) in ZrO2 and its alloys."], "members": [{"member": "HfO2", "r²SCAN+rVV10": 17.9, "r²SCAN": 18.2, "PBEsol": 19.0, "LDA": 18.2, "HSE06": 17.7}, {"member": "ZrO2", "r²SCAN+rVV10": 20.1, "r²SCAN": 20.5, "PBEsol": 20.9, "LDA": 19.7, "HSE06": 19.7}], "agreement": {"margin": 0.2, "all methods": {"on_each_member's_sign": {"agree": 2, "disagree": 0}, "on_each_pair's_order": {"agree": 1, "disagree": 0}}, "r²SCAN against r²SCAN+rVV10": {"on_each_member's_sign": {"agree": 2, "disagree": 0}, "on_each_pair's_order": {"agree": 1, "disagree": 0}, "mean_difference": 0.35, "mean_absolute_difference_as_percent_of_the_mean_size": 1.8, "mean_absolute_difference_in_changes_between_members_as_percent_of_their_mean_size": 4.5}, "PBEsol against r²SCAN+rVV10": {"on_each_member's_sign": {"agree": 2, "disagree": 0}, "on_each_pair's_order": {"agree": 1, "disagree": 0}, "mean_difference": 0.95, "mean_absolute_difference_as_percent_of_the_mean_size": 5.0, "mean_absolute_difference_in_changes_between_members_as_percent_of_their_mean_size": 13.6}, "LDA against r²SCAN+rVV10": {"on_each_member's_sign": {"agree": 2, "disagree": 0}, "on_each_pair's_order": {"agree": 1, "disagree": 0}, "mean_difference": -0.05, "mean_absolute_difference_as_percent_of_the_mean_size": 1.8, "mean_absolute_difference_in_changes_between_members_as_percent_of_their_mean_size": 31.8}, "HSE06 against r²SCAN+rVV10": {"on_each_member's_sign": {"agree": 2, "disagree": 0}, "on_each_pair's_order": {"agree": 1, "disagree": 0}, "mean_difference": -0.3, "mean_absolute_difference_as_percent_of_the_mean_size": 1.6, "mean_absolute_difference_in_changes_between_members_as_percent_of_their_mean_size": 9.1}}}]}